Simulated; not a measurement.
{"formula": "SrCa2F7", "space_group": "C2/m", "property": "magnetic ground state among collinear orders", "method": {"name": "r²SCAN", "program": "dft", "known_error": "On insulators without a U in our tests, it told rightly whether a magnet has a net moment or is an antiferromagnet in 124 of 135, missed measured ordered moments by 0.4 μB on average, and gave an order to 9 of 22 that really have none. Its competing phases and elements may have used any of our builds. Put on one zero, their energies agreed within 0.13 meV per atom in nine of ten, but about one magnetic run in fifty ended in another state."}, "notes": ["The moments are spins alone, and a site's is that within a sphere whose radius is about 0.4 of its atom's shortest bond.", "A label such as F1 counts that element's sites, in the structure's order.", "Where the moments lie on non-metals, the gap in r²SCAN can be far narrower than a hybrid functional's.", "The nearest spins form triangles, whose three spins can't all be opposed. So a non-collinear order, which this search leaves out, may be lower."], "caution": "Some of these results are doubtful; see the notes after them.", "values": {"magnetic_order": "antiferromagnetic", "kind_of_order_is_decided_in_this_method": false, "net_moment_μB_per_formula_unit": 0.0, "site_moments_μB": {"F1": [0.55, -0.55], "F3": [0.22, -0.22]}, "list_of_orders_from_another_structure_or_filling": [{"order": "parallel spins", "energy_meV_per_magnetic_atom": 0}, {"order": "spins opposed in none of the F1–F3 pairs at 2.83 Å and all of the F3–F3 pairs at 8.05 Å", "energy_meV_per_magnetic_atom": 0.1}, {"order": "the ground state's order (spins opposed in 2/3 of the F1–F3 pairs at 2.83 Å and 2/3 of the F3–F3 pairs at 8.05 Å)", "energy_meV_per_magnetic_atom": 22}]}, "structure": {"cell": {"a": 6.816, "b": 3.944, "c": 10.935, "beta": 93.51}, "sites": [["Sr", "2a", 0, 0, 0], ["Ca", "4i", 0.3635, 0, 0.2996], ["F", "2d", 0, 0.5, 0.5], ["F", "4i", 0.022, 0, 0.2304], ["F", "4i", 0.2908, 0, 0.6395], ["F", "4i", 0.3418, 0, 0.084]], "relaxed_in": "r²SCAN", "starting_structure": "a calculated one from the Alexandria database"}, "ground_state": {"method": "r²SCAN", "program": "dft", "energy_above_hull_meV_per_atom": 70}, "notes_on_the_results": {"notes": ["By their coarse meshes of k-points, the list's energies can be several meV off.", "The runs in the list of orders had another structure, spin state or filling of the orbitals than the ground state, so their energies don't measure the coupling of its spins.", "The crystal's relaxation began in space group R-3m with 10 atoms in the primitive cell, and didn't keep that symmetry.", "The magnetic order is undecided, since the lowest states are too close to rank with confidence. One of them has a net moment of 1.0 μB per formula unit, and the values are for another. Spins are opposed in 2/3 of the F1–F1 pairs at 3.94 Å. The spins form alternating (100) layers, 3.4 Å apart.", "This is the lowest state found from ten collinear starts. The list's distances and energies, per magnetic atom, are from rougher runs with fewer k-points, on the structure to which parallel spins first relaxed. With the two compared states relaxed and with the full k-points, this state lies 0.5 meV per magnetic atom below parallel spins. The gap depends on the order: in r²SCAN and on the same k-points, another state, with a net moment of 1.0 μB per formula unit, has a gap that is 0.16 eV narrower. The list leaves out further states, from +22 up. In the list, the states at 0 and +0.1 are metals. The atoms that count as magnetic here are 1/7 of the F.", "This order ends lower than in the list, after a relaxation that strains the crystal by up to 8.3% and shifts atoms by up to 0.55 Å.", "Parallel spins gain 514 meV per magnetic atom by a distortion that changes the crystal's symmetry, to which an opposed order led, and the comparison allows for that."]}}